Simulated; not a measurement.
{"property": "capture of carriers at a defect's level", "host": "monoclinic HfO₂", "formula": "HfO2", "space_group": "P2_1/c", "defect": "Zr on a site of Hf next to a vacancy of O", "symbol": "Zr_Hf–v_O", "level": "(+1/0)", "lies_on": "site 1 of O's 2 kinds (4 Hf at a mean 2.20 Å in the crystal)", "method": "Every value is calculated by DFT, and not measured, in our plane-wave PAW DFT code. Each is under its method's name: the screened hybrid HSE06; DD-r²SCAN, which is r²SCAN with a share of 1/ε∞ = 0.22 of unscreened exact exchange; the middle-range hybrid HISS; or plain r²SCAN, whose gap is too narrow. The cell has 144 sites, on r²SCAN's lattice, with one mean-value k-point and smooth cutoffs centred on 510 eV (HSE06 and HISS) and 540 eV (DD-r²SCAN and r²SCAN). Each charge's start came from a search of many sites, shapes and spins in r²SCAN and HSE06, on an earlier build. HSE06 relaxed those starts. To find two states that a downhill path joins, one charge's structure is then given the other charge and relaxed. Each method relaxed both states at those spins, and followed each along the line through the minima, with closed shells kept unpolarised. Lower electronic states were searched for at both minima's structures, and not at the other points. The points take a looser SCF tolerance than the default, which moved a test's energy by under 0.2 meV. Where the carrier leaves its orbital on the defect, the difference of the two curves is extended as a straight line. Levels have Kumagai and Oba's correction (Phys. Rev. B 89, 195205), and count from that method's own band edges. The ions beyond the cell are added, as a second vibration that a point charge displaces, to the relaxation energies, Huang–Rhys factors, light, barriers and cross-sections. Cross-sections follow Alkauskas, Yan and Van de Walle (Phys. Rev. B 90, 075202), on each method's anharmonic curves. All take HSE06's electron–phonon coupling with the bands within 26 meV of the edge, uncorrected for the cell's charge, and a point charge's Sommerfeld factor at HSE06's harmonic mean mass. That analysis is by our own code. There is no spin–orbit coupling, dispersion term, vibrational entropy or narrowing of the gap by vibrations.", "lab_check": {"result": "This kind missed most of the marks that were set before it was compared with measurements. Only its levels passed. The figures are HSE06's, mostly for Si, Ge and GaN, and no gate oxide or silicon nitride was checked.", "levels": "Passed in HSE06 and DD-r²SCAN, and missed in the other two. 55 of 57 were found, and missed by 0.13 eV on average (10% of the gap), and by up to 0.67. DD-r²SCAN's missed by 0.13, HISS's by 0.18 and r²SCAN's by 0.28. Differences within a host missed by 0.14 eV, which is 90% of their mean size, though those over 0.2 eV had the right sign in 93% of pairs. The only three in oxides (Ga₂O₃ and ZnO) were all about 0.4 eV too shallow (34 to 71% of their depth). HSE06's gaps of GaN and AlN are 8% too narrow, and the other hybrids' 5 to 16% too wide. Oxides' gaps may be further off.", "relaxation_energies": "Missed. 20 were too large by 0.17 eV on average (53% of the measured mean), as an offset and not a factor, and the other hybrids' were larger still. In GaN about 0.07 eV of that comes from how the measured ones are defined. Changes within a host were good to 28%, and those over 0.1 eV had the right sign in 96% of pairs. Ten phonon energies were 37% too low, largely as they leave out the ions beyond the cell.", "light": "Missed. All 16 energies were too low, by 0.45 eV on average (17%; DD-r²SCAN's missed by 12% and HISS's by 11%) and by up to 1.3 in ZnO, though changes over 0.2 eV within a host all had the right sign. Ten widths in GaN were within 11% on average, but their order was unreliable.", "cross_sections": "Missed badly. 30 of 44 got a value. The 16 that release under three times their relaxation energy were off by a median factor of 10, and by up to 10⁵. The other 14 were off by a median factor of about 6,000, and by up to 10¹⁰ or more, nearly all too low, as were all 7 at attractive centres.", "barriers": "Missed. The cross-sections' own had a value for only 11, which missed by 0.02 eV on average, or as much as their size. Of the 16 classical barriers on the curves, 8 were under 0.1 eV, and the rest were 0.12 to 2.3 eV. So a high barrier or a small cross-section here doesn't show that the real capture is slow."}, "known_error": "A random sample, of 69 levels of 25 defects, was repeated in HSE06 in a cell about twice as large, at one k-point. In gaps over 2 eV the levels moved by 0.3% of the gap on average, the relaxation energies by 1.5% of their mean and the barriers by 5% of theirs. In narrower gaps those were 1.3%, 7% and 27%, the last mostly in a few cases. Cross-sections typically moved under twofold, but at worst by over 10⁵ (in Ge). By the later, fuller set of those repeats, about one in nine distances between the minima, and one in seven Huang–Rhys factors, moved by 10% or more. Searching 26 crossings in all coordinates changed their barriers by about 20% of their mean, and lowered 5 by over 0.1 eV. In a small cell, VASP's HSE06 repeated 172 sums of the two relaxation energies to 0.3% of their mean in the wider gaps, and to 0.5% in the narrower. In one more it ended in another electronic state, and was 55% higher. A barrier that rests on an extended curve is rough. Searching 61 defects again, with three times the random moves, found a lower state at 7 of their 183 stable charges (4%).", "definitions": "Q is the mass-weighted distance along the straight line from the higher charge's minimum (x = 0) to the lower's (x = 1). A charge's relaxation energy is its energy at the other's structure above its own minimum. Its phonon energy is from the cell's curvature along Q about that minimum, and its Huang–Rhys factor counts the phonons in its relaxation. A barrier on the curves is the least classical energy at which the two states meet, with the carrier at its band's edge. Tunnelling or a crossing off the line can make a real activation energy far lower, and a repulsive centre's field adds to it. Marcus's is (released − λ)²/4λ, for the mean relaxation energy λ, where the two are within twofold. A capture is inverted if it releases more than the final charge's relaxation energy. Light's energies are vertical ones, between the level and that band's edge. They're given where they lie in the gap and both charges keep the carrier on the defect, and don't show that it glows. A width is at half height, for a Gaussian. It takes one vibration along the line for all those in the cell, and so is narrower than they would give wherever soft and stiff ones both take part. A cross-section is for direct capture by many phonons alone, into one final structure, and is the coefficient over √(3kT/m), with the density-of-states mass. It leaves out capture through excited or hydrogen-like states, other vibrations, Auger capture and light, so a real one can be far larger. The carrier is taken to be in its band, though many oxides trap holes by themselves. A host's atom between the sites, with an empty site beside it, has sometimes just swung aside by about 1 Å, with its bonds whole. A small v is a vacancy.", "notes_with_values_in_HSE06_unless_they_name_another_method": ["In this host HSE06 traps a hole with no defect, about 0.11 eV from its band's edge. So a defect binds one only by as much as its level is deeper than that.", "Some of these results are doubtful; see the notes after them."], "band_gap_eV": {"HSE06": 5.72, "DD-r²SCAN": 6.58, "HISS": 6.58, "r²SCAN": 4.59}, "level_above_valence_band_eV": {"HSE06": 3.65, "DD-r²SCAN": 4.15, "HISS": 4.29, "r²SCAN": 2.91}, "distance_between_the_minima_u½Å": {"HSE06": 2.77, "DD-r²SCAN": 2.76, "HISS": 2.78, "r²SCAN": 2.71}, "longest_move_of_an_atom_Å": {"HSE06": 0.1, "DD-r²SCAN": 0.1, "HISS": 0.1, "r²SCAN": 0.1}, "part_of_each_relaxation_energy_from_ions_beyond_the_cell_eV": 0.28, "states": [{"charge": 1, "net_spin_μB": 1, "structure_in_HSE06": "One Zr lies on a 7-fold site of Hf, with 6 O at 2.01 to 2.25 Å. A 4-fold site of O is empty, 2.24 Å from the Zr.", "relaxation_energy_eV": {"HSE06": 0.97, "DD-r²SCAN": 0.99, "HISS": 1.04, "r²SCAN": 0.91}, "phonon_energy_meV": {"HSE06": 27, "DD-r²SCAN": 28, "HISS": 28, "r²SCAN": 27}, "Huang_Rhys_factor": {"HSE06": 29.0, "DD-r²SCAN": 29.0, "HISS": 30.0, "r²SCAN": 27.0}}, {"charge": 0, "net_spin_μB": 0, "structure_in_HSE06": "One Zr lies on a 7-fold site of Hf, with 6 O at 2.04 to 2.25 Å. A 4-fold site of O is empty, 2.15 Å from the Zr.", "relaxation_energy_eV": {"HSE06": 0.97, "DD-r²SCAN": 0.99, "HISS": 1.03, "r²SCAN": 0.91}, "phonon_energy_meV": {"HSE06": 28, "DD-r²SCAN": 28, "HISS": 29, "r²SCAN": 27}, "Huang_Rhys_factor": {"HSE06": 28.0, "DD-r²SCAN": 28.0, "HISS": 29.0, "r²SCAN": 26.0}}], "electron_capture": {"reaction": "Zr_Hf–v_O(+1) + e⁻ → Zr_Hf–v_O(0)", "centre": "attractive", "energy_released_eV": {"HSE06": 2.07, "DD-r²SCAN": 2.43, "HISS": 2.29, "r²SCAN": 1.68}, "Marcus's_barrier_eV": {"HSE06": 0.31, "DD-r²SCAN": 0.52, "HISS": 0.38, "r²SCAN": 0.16}, "emitted_light_eV": {"HSE06": 1.1, "DD-r²SCAN": 1.43, "HISS": 1.26, "r²SCAN": 0.77}, "its_width_at_0_K_eV": {"HSE06": 0.48, "DD-r²SCAN": 0.49, "HISS": 0.49, "r²SCAN": 0.47}, "absorbed_light_that_frees_the_carrier_eV": {"HSE06": 3.05, "DD-r²SCAN": 3.42, "HISS": 3.32, "r²SCAN": 2.59}, "doubts_on_the_cross_section": "An attractive centre often captures much faster through its hydrogen-like states.", "direct_multiphonon_cross_section_at_300_K_cm²": {"HSE06": 3.4e-17, "DD-r²SCAN": 3.4e-19, "HISS": 6e-18, "r²SCAN": 1.1e-15}, "its_range_among_the_hybrids_in_decades": 2.0, "in_HSE06": {"coupling_eV_per_u½Å": 0.017, "coupling_taken_at": "Zr_Hf–v_O(0)", "Sommerfeld_factor_at_300_K": 10.0, "coefficient_at_300_K_cm³_per_s": 3.2e-10, "cross_section_cm²": {"150 K": 1.3e-17, "450 K": 1e-16}, "its_activation_energy_near_300_K_eV": 0.06}}, "hole_capture": {"reaction": "Zr_Hf–v_O(0) + h⁺ → Zr_Hf–v_O(+1)", "centre": "neutral", "energy_released_eV": {"HSE06": 3.65, "DD-r²SCAN": 4.15, "HISS": 4.29, "r²SCAN": 2.91}, "barrier_on_the_curves_eV": {"DD-r²SCAN": "over 2.5", "HISS": "over 2.5"}, "Marcus's_barrier_eV": {"HSE06": 1.84, "DD-r²SCAN": "over 2.5", "HISS": "over 2.5", "r²SCAN": 1.1}, "emitted_light_eV": {"HSE06": 2.67, "DD-r²SCAN": 3.16, "HISS": 3.25, "r²SCAN": 2.0}, "its_width_at_0_K_eV": {"HSE06": 0.49, "DD-r²SCAN": 0.49, "HISS": 0.5, "r²SCAN": 0.47}, "absorbed_light_that_frees_the_carrier_eV": {"HSE06": 4.62, "DD-r²SCAN": 5.15, "HISS": 5.32, "r²SCAN": 3.82}, "doubts_on_the_cross_section": "In HSE06 the capture releases over three times its relaxation energy, where one vibration gives far too little, and other routes usually take over.", "direct_multiphonon_cross_section_at_300_K_cm²": {"HSE06": "under 1e-24", "DD-r²SCAN": "under 1e-24", "HISS": "under 1e-24", "r²SCAN": "under 1e-24"}, "in_HSE06": {"coupling_eV_per_u½Å": 0.0035, "coupling_taken_at": "Zr_Hf–v_O(+1)", "Sommerfeld_factor_at_300_K": 1.0}}, "agreement_between_methods": {"the_level_lies": {"in the gap's upper half": "HSE06, DD-r²SCAN, HISS and r²SCAN"}, "the_lower_barrier_on_the_curves_is": {"the electron's": "HSE06, DD-r²SCAN, HISS and r²SCAN"}, "the_electron's_capture_is": {"inverted": "HSE06, DD-r²SCAN, HISS and r²SCAN"}, "the_hole's_capture_is": {"inverted": "HSE06, DD-r²SCAN, HISS and r²SCAN"}, "range_of_λ_among_the_hybrids_as_percent_of_its_mean": 6}, "atoms_in_HSE06": {"orbital_that_takes_the_carrier": "By Löwdin's projections at x = 0.5 and one k-point, which can make like atoms differ, it has 27% on Zr1 (mostly d), 21% on Hf1 (mostly d), 17% on Hf3 (mostly d) and 14% on Hf2 (mostly d), and 2% on the half of the atoms that is furthest from the defect.", "bonds_and_near_distances_that_change_most_Å_from_+1_to_0": ["Hf3–Hf1 3.725 → 3.547", "Hf2–Hf1 4.186 → 4.032", "Hf3–Hf2 3.600 → 3.455", "Zr1–Hf1 3.56 → 3.41", "O7–Hf5 2.380 → 2.295", "Hf1–O10 2.060 → 2.135", "O1–Zr1 2.015 → 2.088", "Hf4–O3 2.117 → 2.059", "Hf2–O11 1.978 → 2.034", "O9–Hf3 2.209 → 2.261"], "shortest_distances_between_a_vacancy's_neighbours_Å": ["Hf–Zr 3.54 → 3.40 (3.41 in the perfect crystal)", "Hf–Zr 3.56 → 3.41 (3.44 in the perfect crystal)", "Hf–Hf 3.60 → 3.45 (3.44 in the perfect crystal)", "Hf–Zr 3.60 → 3.47 (3.46 in the perfect crystal)", "Hf–Hf 3.73 → 3.55 (3.56 in the perfect crystal)", "Hf–Hf 4.19 → 4.03 (4.02 in the perfect crystal)"], "columns": "atom | place at x = 0, in Å from the defect's middle | move to x = 1, in Å | moments at x = 0 and 1, in μB | Bader charges likewise", "nearest_atoms": ["Zr1 | 0.81 -0.57 -0.51 | -0.06 0.04 0.03 | 0.25 0.00 | 2.37 2.04", "O1 | 2.50 -1.63 -0.19 | -0.01 -0.01 0.03 | 0.01 0.00 | -1.34 -1.35", "O2 | 1.95 0.96 -1.20 | 0.00 0.00 0.01 | 0.00 0.00 | -1.35 -1.35", "O3 | 1.42 0.12 1.39 | 0.07 -0.01 0.03 | 0.04 0.00 | -1.40 -1.38", "O4 | 0.10 -2.03 -1.89 | -0.01 0.00 0.00 | 0.00 0.00 | -1.40 -1.40", "O5 | -0.39 0.50 -2.04 | 0.00 0.00 -0.03 | 0.02 0.00 | -1.44 -1.42", "Hf1 | -1.49 2.10 -0.98 | 0.04 -0.05 0.08 | 0.20 0.00 | 2.62 2.52", "O6 | -0.34 -2.04 0.74 | 0.01 -0.04 -0.01 | 0.02 0.00 | -1.42 -1.42", "Hf2 | -1.94 -1.05 1.75 | 0.05 0.06 -0.04 | 0.14 0.00 | 2.67 2.62", "Hf3 | 0.39 1.66 2.21 | -0.05 -0.05 -0.08 | 0.13 0.00 | 2.70 2.57", "O7 | -0.37 2.93 0.71 | 0.02 0.10 0.01 | 0.03 0.00 | -1.45 -1.43", "O8 | -1.21 0.50 3.02 | -0.02 0.01 0.05 | 0.02 0.00 | -1.43 -1.43", "Hf4 | 3.21 -0.97 1.71 | 0.00 -0.01 -0.01 | 0.01 0.00 | 2.78 2.77", "O9 | -0.75 3.17 3.35 | -0.01 0.00 0.00 | 0.00 0.00 | -1.41 -1.41", "O10 | -2.21 2.73 -2.80 | 0.02 -0.03 0.01 | 0.01 0.00 | -1.35 -1.36", "O11 | -3.09 -2.50 2.45 | 0.02 0.01 -0.02 | 0.01 0.00 | -1.34 -1.35", "Hf5 | 0.79 4.64 -0.48 | -0.01 0.00 0.01 | 0.00 0.00 | 2.77 2.77"]}, "curves_in_HSE06": {"columns": "x | Q in u½Å | the cell's energy in eV above its own minimum, of Zr_Hf–v_O(+1) | of Zr_Hf–v_O(0). Brackets mark a point that the curve leaves out, as one charge's electrons are changing their state there or before it, and a dash one that wasn't obtained.", "points": ["-2.00 | -5.53 | 2.582 | (4.753)", "-1.45 | -4.02 | 1.394 | (3.634)", "-0.94 | -2.62 | 0.596 | 2.451", "-0.45 | -1.25 | 0.138 | 1.417", "0.00 | 0.00 | 0.000 | 0.688", "0.25 | 0.69 | 0.043 | 0.392", "0.50 | 1.39 | 0.171 | 0.176", "0.75 | 2.08 | 0.387 | 0.045", "1.00 | 2.77 | 0.691 | 0.000", "1.45 | 4.00 | 1.452 | 0.144", "1.90 | 5.28 | 2.535 | 0.606", "2.37 | 6.56 | 3.932 | 1.406", "2.85 | 7.89 | 5.704 | 2.606"]}, "host_crystal": {"primitive_cell_Å": ["5.1136 0.0000 -0.0068", "0.0000 5.1816 0.0000", "-0.8647 0.0000 5.2237"], "supercell_matrix": [[-1, 2, -1], [1, 2, 1], [2, -1, -1]], "nearest_image_Å": 12.4, "means_over_directions_in_r²SCAN": {"optical_permittivity": 4.55, "static_permittivity": 17.6, "mean_longitudinal_optical_phonon_meV": 83}, "masses_of_one_band_and_valley_in_HSE06": {"electron": {"density_of_states": 1.6, "harmonic_mean": 1.3}, "hole": {"density_of_states": 3.1, "harmonic_mean": 2.7}}}, "notes_on_the_results": {"notes_with_values_in_HSE06_unless_they_name_another_method": ["This Zr_Hf–v_O(+1) lies 0.39 eV above the lowest that was found at that charge, which lies on site 2 of O's 2 kinds (3 Hf at a mean 2.08 Å in the crystal). The level between the two charges' lowest states, which needs a change of site, is at 4.04 eV from the valence band's edge."]}, "run_times": ["HSE06 relaxation and search for lower electronic states in our DFT code, 3 runs (143 atoms): 27 to 30 s each on one H200.", "HSE06 relaxation and search for lower electronic states in our DFT code (143 atoms): 35 s on one H100.", "HSE06 in our DFT code: both charges' relaxations, the points of both curves, and the searches for lower electronic states (143 atoms): 219 s on one H200.", "HSE06 relaxation of the perfect supercell, and band edges in the primitive cell, in our DFT code (144 atoms): 19 s on one H200.", "HSE06 electron–phonon couplings with the band edges in our DFT code (143 atoms): 147 s on one H200.", "DD-r²SCAN in our DFT code: both charges' relaxations, the points of both curves, and the searches for lower electronic states (143 atoms): 268 s on one H200.", "DD-r²SCAN relaxation of the perfect supercell, and band edges in the primitive cell, in our DFT code (144 atoms): 17 s on one H200.", "HISS in our DFT code: both charges' relaxations, the points of both curves, and the searches for lower electronic states (143 atoms): 270 s on one H200.", "HISS relaxation of the perfect supercell, and band edges in the primitive cell, in our DFT code (144 atoms): 49 s on one H200.", "r²SCAN in our DFT code: both charges' relaxations, the points of both curves, and the searches for lower electronic states (143 atoms): 1,649 s on 32 vCPUs (Intel Xeon).", "r²SCAN relaxation of the perfect supercell, and band edges in the primitive cell, in our DFT code (144 atoms): 20 s on 32 vCPUs (AMD EPYC)."]}